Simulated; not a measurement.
{"formula": "VW3Mo4", "space_group": "Pmmm", "property": "optical response and colour of a metal", "method": {"name": "r²SCAN", "program": "dft", "known_error": "In our tests on 21 metals, its reflectance near 633 nm missed the measured one by 4 percentage points in the median, but by 19 to 28 in copper, TiN and AuAl₂, and in an earlier test by 38 in VN."}, "notes": ["The spectrum is that of independent particles, without local fields or spin–orbit coupling. The free electrons' damping isn't calculated, but taken as 0.1 eV. The transitions between bands are smeared by 0.1 eV, and their lifetimes, which would smooth peaks and dips, are left out.", "A reflectance is a flat surface's at normal incidence, and the colour is that of its mirror reflection in daylight. They and ε are means over polarisations. The film is free-standing and has that mean ε, and the sunlight is AM1.5G. The sphere is far smaller than the wavelength, and a value for a range is a mean over photon energy.", "The lowest plasmon is taken as the first energy at which ε₁ rises through zero with an ε₂ under 2, or under 5 if that zero is sharp. The strongest peak of energy loss can lie far higher. Over 8 eV ε₁ often grazes zero, so the plasmon can be many eV wide, and another zero could have counted. Its energy hasn't been tested against measurement."], "structure": {"cell": {"a": 3.144, "b": 4.44, "c": 8.854}, "sites": [["V", "1a", 0, 0, 0], ["W", "1c", 0, 0, 0.5], ["W", "2r", 0, 0.5, 0.247], ["Mo", "1f", 0.5, 0.5, 0], ["Mo", "1h", 0.5, 0.5, 0.5], ["Mo", "2s", 0.5, 0, 0.2468]], "relaxed_in": "r²SCAN", "starting_structure": "a calculated one from the Alexandria database"}, "values": {"unscreened_plasma_energy_of_free_electrons_eV": 7.34, "least_unscreened_plasma_energy_over_polarisations_eV": 7.27, "polarisation_of_plasmon_and_onset": "none, as they are those of the mean ε", "lowest_plasmon_eV": 15.69, "interband_onset_eV": null, "reflectance_percent": {"450 nm": 56, "550 nm": 56, "633 nm": 59, "650 nm": 59}, "permittivity_at_633_nm": {"ε1": -0.78, "ε2": 26}, "interband_ε2": {"0.5 eV": 23, "0.75 eV": 22, "1 eV": 31, "1.25 eV": 33, "1.5 eV": 31, "2 eV": 25, "3 eV": 23, "5 eV": 23}, "plasmonic_quality_−ε1/ε2_at_633_nm": 0.03, "colour_CIELAB": {"L*": 80, "a*": 2, "b*": 0, "C*": 2}, "sunlight_absorbed_by_an_opaque_piece_percent": 36, "daylight_through_a_10_nm_film_percent": 17, "width_of_hyperbolic_range_eV": 0.0, "absorption_of_a_small_sphere_in_water_um2_per_um3": {"400 to 700 nm": 10, "700 to 1350 nm": 4.2}, "mean_interband_ε2_from_800_to_2500_nm": 28}, "ground_state": {"method": "r²SCAN", "program": "dft", "energy_above_hull_meV_per_atom": 6, "magnetic_order": "none"}, "notes_on_the_results": {"notes": ["The free electrons' plasma energy is 7.34 eV (7.4 along a, 7.4 along b and 7.3 along c). The mean ε₁ first rises through zero at 2.01 eV, but with an ε₂ of 26 that is too damped to count as a plasmon. The lowest zero that is sharp, or has little loss, is the plasmon at 15.69 eV.", "Up to 8 eV, the mean ε₂ of the transitions between bands has local peaks of 33 at 1.2 eV and 25 at 4.6 eV. It is already over 1 at 0.3 eV, the lowest energy that is looked at, so no onset is given. A clear window, in which it stays under 1 just above the plasmon, is looked for only where the plasmon lies under 5 eV.", "The absorption of a small sphere of it in water has no strong, clear peak between 0.5 and 5 eV, but rises to 22 μm² per μm³ by 5 eV. The sphere's plasmon needs ε₁ near −3.5 and a small ε₂.", "From 4.32 eV to 4.42 eV, ε₁ is negative for one polarisation and positive for another. But to count as hyperbolic it has to be larger in size than ε₂ in both, and no such range is 0.05 eV wide. Within that stretch it comes nearest at 4.35 eV, where ε is −0.63 + 25i along a, 0.58 + 24i along b and 0.37 + 25i along c."]}, "run_times": {"this_property": ["r²SCAN single point with independent-particle optics (8 atoms, 504 k-points, 252-point k-mesh for the optics, 136 bands, k·p interpolation between the k-points): 2.5 min on 4 vCPUs (AMD EPYC)."]}}